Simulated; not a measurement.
{"formula": "TeSe", "space_group": "P1", "property": "point defect", "of": {"defect": "Te vacancy", "site": ["Te", "1a", 0, 0, 0]}, "method": {"name": "DD-RSH-CAM supercell at one k-point, with the atoms held where r²SCAN+rVV10 left them after a search in PBEsol, and corrected for its size", "program": "VASP 6.6.1, with our DFT code for the band gap and the permittivities, and pydefect 0.10.1 for the correction", "known_error": "Seven anion vacancies' levels were 0.2 eV from measured ones on average."}, "notes": ["Charges from +2 to −2 were calculated, in a supercell of 48 atoms whose images lie 11.5 Å apart. There, at one mean-value k-point, away from Γ, VASP relaxed 17 defect structures with PBEsol, and then, with r²SCAN+rVV10, the best at each charge that the defect held. A relaxation stops, often at its first step in the second functional, once it is predicted to gain under 4 meV more in the first or 8 meV in the second, and that gain is counted. One that runs out of steps may have up to 50 meV left. The size correction (after Kumagai and Oba) uses a static permittivity of 19 to 31 by axis. Of three sites it is on the one that is lowest at a charge of 0, by 0.22 and 0.24 eV in PBEsol. Its other charges were started only there, and on another site its levels may differ.", "The remaining notes are on the crystal's structure and ground state.", "Without spin–orbit coupling, a narrow gap in r²SCAN+rVV10 of a compound of Sb, Te, Hg or Tl can be too wide as well as too narrow.", "With spin–orbit coupling a gap in r²SCAN+rVV10 is usually too narrow, so it needn't be nearer the real one than the gap without."], "caution": "Some of these results are doubtful; see the notes after them.", "values": {"host_band_gap_eV": 0.89, "stable_charges": [2, 0, -1, -2], "further_charges_may_be_stable": true, "transition_levels": [{"charges": "+2/0", "above_valence_band_eV": 0.18, "below_conduction_band_eV": 0.71}, {"charges": "0/-1", "above_valence_band_eV": null, "below_conduction_band_eV": null}, {"charges": "-1/-2", "above_valence_band_eV": null, "below_conduction_band_eV": null}]}, "structure": {"cell": {"a": 4.314, "b": 4.361, "c": 10.986, "alpha": 89.07, "beta": 89.46, "gamma": 61.12}, "sites": [["Te", "1a", 0, 0, 0], ["Te", "1a", 0.0043, 0.9924, 0.5149], ["Te", "1a", 0.7362, 0.7229, 0.336], ["Se", "1a", 0.5047, 0.2229, 0.1666], ["Se", "1a", 0.504, 0.23, 0.6816], ["Se", "1a", 0.7339, 0.7725, 0.8357]], "relaxed_in": "r²SCAN+rVV10", "starting_structure": "a calculated one from the Materials Project"}, "ground_state": {"method": "r²SCAN+rVV10", "program": "our DFT code", "energy_above_hull_meV_per_atom": 2, "magnetic_order": "none"}, "notes_on_the_results": {"notes": ["VASP then ran DD-RSH-CAM on five of the defect's structures and on the perfect cell, with the atoms held. Those are the states that were stable in r²SCAN or might become so, and the hybrid hasn't tested any other charge. The valence-band top is the perfect cell's highest level, moved by r²SCAN's step from its k-point to the true top, and the gap of 0.9 eV is DD-RSH-CAM's by our DFT code. These values leave out spin–orbit coupling, which narrows the ground state's gap by 0.14 eV. DD-RSH-CAM's share of exact exchange falls from 100% at short range to 5% at long range, which is the inverse of the crystal's electronic permittivity, and is half way between at 0.4 Å.", "A carrier is widely spread in the hybrid. In so small a cell its exchange with itself and the size correction then make its level too deep, so that isn't settled. In our tests such acceptors came out 0.15 to 0.35 eV deeper than measured.", "As the Fermi level rises through the gap, the defect's charge goes from +2 to 0, then −1, then −2. (+2/0) lies 0.18 eV above the valence-band top and 0.71 eV below the conduction-band bottom. It takes more than one electron at once, but there the charge +1 lies 0.04 eV higher, so near that a negative U isn't shown. (0/−1) isn't settled, and came out 0.19 eV above the valence-band top and 0.69 eV below the conduction-band bottom. (−1/−2) isn't settled, and came out 0.28 eV above the valence-band top and 0.61 eV below the conduction-band bottom.", "Counting from the valence-band top, the study from r²SCAN+rVV10's energies, in HSE06's gap of 1.0 eV, has (+2/0) at 0.10 eV; (0/−2) at 0.23 eV. That puts (+2/0) 0.92 eV and (0/−2) 0.78 eV below HSE06's conduction-band bottom.", "At a charge of 0, its 2 nearest Se (at first 2.61 Å away) move by up to 0.6 Å outwards and 0.1 Å inwards, and two Se have formed a bond of 2.55 Å. At a charge of −1, with one unpaired electron and 39% of the atoms' spin on one Se, its 2 nearest Se (at first 2.61 Å away) move about 0.1 Å inwards. At a charge of −2, its 2 nearest Se (at first 2.61 Å away) move about 0.1 Å inwards. At a charge of +2, its 2 nearest Se (at first 2.61 Å away) move about 0.75 Å outwards, and 4 atoms have between them formed 1 Se–Se bond of 2.54 Å and 1 Se–Te bond of 2.66 Å.", "At a charge of −1 a carrier has a wide orbital, which in so small a cell gains up to 0.09 eV too much by exchange with itself, so it may be bound that much less.", "That near the valence-band top, and at so high a charge, (+2/0) may not lie in the gap at all, given the error of the correction for the cell's size."]}, "run_times": {"this_property": ["Our DFT code, r²SCAN DFPT permittivity and Born charges with their ground state (6 atoms, 252 k-points, further k-points of its own for the field's response): 2.3 min on 16 vCPUs (AMD EPYC).", "Our DFT code, RPA@r²SCAN dielectric matrix at one q-point with its ground state (6 atoms, 4 k-points, 755 empty bands, 150 eV screening cutoff): 12 s on 16 vCPUs (AMD EPYC).", "Our DFT code, DD-RSH-CAM single point (6 atoms, 96 k-points): 3.1 min on 16 vCPUs (Intel Xeon).", "Our DFT code, DD-RSH-CAM's screened stand-in single point with band energies (6 atoms, 96 k-points, bands at 6 k-points): 5.6 min on 16 vCPUs (AMD EPYC).", "Our DFT code, r²SCAN single point, 2 runs (6 atoms): 10 s (50 k-points) and 26 s (252 k-points) on 4 vCPUs (Intel Xeon).", "Our DFT code, r²SCAN single point with band energies, 5 runs (6 atoms): from 14 s (140 k-points, bands at 15 k-points) to 56 s (140 k-points, bands at 370 k-points) on 4 vCPUs, summing to 2.3 min.", "Our DFT code, r²SCAN single point with band energies (6 atoms, 140 k-points, bands at 15 k-points): 5 s on 16 vCPUs (AMD EPYC).", "Our DFT code, HSE06 single point with band energies (6 atoms, 96 k-points, bands at 7 k-points): 4.0 min on 16 vCPUs (AMD EPYC).", "Our DFT code, r²SCAN DFPT Γ-point phonons, permittivity and Born charges with their ground state (6 atoms, 252 k-points, further k-points of its own for the field's response): 3.2 min on 16 vCPUs (AMD EPYC).", "pydefect, finite-size charge corrections, 20 runs: 2 to 3 s each on 4 vCPUs, summing to 41 s.", "Its runs, timed or not, include those on the perfect crystal, and the semilocal search for the defect's structures."]}}